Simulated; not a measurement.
{"formula": "Li2AgPuCl8", "space_group": "P-1", "property": "magnetic ground state among collinear orders", "method": {"name": "r²SCAN+U (U = 1 eV on Pu)", "program": "dft", "known_error": "Our tests don't give its error for the magnetic order of a compound of Np or Pu, and it can choose the wrong order, or give one to a crystal that really has none."}, "notes": ["The moments are spins alone, and a site's is that within a sphere whose radius is about 0.4 of its atom's shortest bond.", "A label such as Cl1 counts that element's sites, in the structure's order.", "The values with spin–orbit coupling rest on a further run, with no atom moved and the spins started along c. All the others leave it out. A small change in an actinide's spin doesn't show that the coupling matters little.", "The moments on plutonium are the spins alone, without the orbital moment, which opposes the spin and is usually as large or larger. The real moments on plutonium, and their order, may be quite different, or they may vanish."], "caution": "Some of these results are doubtful; see the notes after them.", "values": {"magnetic_order": "antiferromagnetic", "kind_of_order_is_decided_in_this_method": true, "net_moment_μB_per_formula_unit": 0.0, "site_moments_μB": {"Ag": [0.33, -0.33], "Pu": [3.86, -3.86], "Cl1": [0.12, -0.12], "Cl4": [0.1, -0.1]}, "with_spin_orbit": {"sizes_of_spin_moments_μB": {"Ag": 0.33, "Pu": 3.68}}, "without_it_on_the_same_k_points": {"sizes_of_spin_moments_μB": {"Ag": 0.33, "Pu": 3.86}}, "list_of_orders": [{"order": "the ground state's order (spins opposed in all of the Pu–Pu pairs at 6.25 Å, none at 6.52 Å and none at 7.62 Å)", "energy_meV_per_magnetic_atom": -38}, {"order": "spins opposed in none of the Pu–Pu pairs at 6.25 Å, all at 6.52 Å and none at 7.62 Å", "energy_meV_per_magnetic_atom": -38}, {"order": "spins opposed in all of the Pu–Pu pairs at 6.25 Å, all at 6.52 Å and none at 7.62 Å", "energy_meV_per_magnetic_atom": -0.6}, {"order": "parallel spins", "energy_meV_per_magnetic_atom": 0}]}, "structure": {"cell": {"a": 6.234, "b": 6.518, "c": 7.628, "alpha": 86.98, "beta": 87.78, "gamma": 79.84}, "sites": [["Li", "2i", 0.4612, 0.4562, 0.2398], ["Ag", "1a", 0, 0, 0], ["Pu", "1b", 0, 0, 0.5], ["Cl", "2i", 0.1953, 0.1573, 0.7502], ["Cl", "2i", 0.2465, 0.1702, 0.2759], ["Cl", "2i", 0.2697, 0.6487, 0.5088], ["Cl", "2i", 0.2884, 0.6849, 0.0017]], "relaxed_in": "r²SCAN+U (U = 1 eV on Pu)", "starting_structure": "a calculated one from the Alexandria database"}, "ground_state": {"method": "r²SCAN+U", "program": "dft", "energy_above_hull_meV_per_atom": 32}, "notes_on_the_results": {"notes": ["By their coarse meshes of k-points, the list's energies can be several meV off.", "Spins are opposed in all of the Pu–Pu pairs at 6.23 Å and in none at 6.52 Å. The spins form alternating (100) layers, 6.1 Å apart. With its spins parallel, the net moment is 4.00 μB per formula unit, which counts the spin outside the spheres too.", "This is the lowest state found from eight collinear starts. The list's distances and energies, per Pu, are from rougher runs with fewer k-points, on the structure relaxed from parallel spins. With the two compared states relaxed and with the full k-points, this state lies 47 meV per Pu below parallel spins. The list leaves out further states, from +0.1 up. In the list, the states at −0.6 and 0 are metals.", "The electrons with a U may settle in several states, and this is the lowest that a search found in this cell.", "The crystal has moments on Ag, which has no U, and in our tests on such compounds the gap in r²SCAN+U was typically a third of HSE06's."]}}